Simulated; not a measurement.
{"formula": "Sc3FeGa3", "space_group": "C2/m", "property": "altermagnetism and spin splitting", "method": {"name": "r²SCAN", "program": "dft", "known_error": "Its classing of a given order agreed with a second analysis for all 137 antiferromagnets in our tests, so it is as sure as the calculated order and structure."}, "notes": ["In the calculated order, spins are opposed in half of the Fe–Fe pairs at 3.39 Å and in all at 4.12 Å. The real crystal's pattern can be another.", "The remaining notes are on the crystal's structure and ground state.", "r²SCAN puts the magnetic metals Cr, Fe and Co too low in energy beside many of their compounds, so one that has been made can seem unstable, most of all where that element is among its competing phases.", "r²SCAN can give a metal moments that are too large, or that the real one lacks, and can choose the wrong order."], "caution": "The crystal's structure or ground state is in some doubt; see the notes after the results.", "structure": {"cell": {"a": 10.161, "b": 4.119, "c": 13.234, "beta": 109.76}, "sites": [["Sc", "4i", 0.0296, 0, 0.3834], ["Sc", "4i", 0.1023, 0, 0.9226], ["Sc", "4i", 0.2384, 0, 0.2302], ["Fe", "4i", 0.259, 0, 0.6036], ["Ga", "4i", 0.3645, 0, 0.4548], ["Ga", "4i", 0.3843, 0, 0.924], ["Ga", "4i", 0.4719, 0, 0.7661]], "relaxed_in": "r²SCAN", "starting_structure": "a calculated one from the Alexandria database"}, "values": {"is_altermagnet": false, "largest_spin_moment_within_a_sphere_μB": 2.64}, "ground_state": {"method": "r²SCAN", "program": "dft", "energy_above_hull_meV_per_atom": 54, "magnetic_order": "antiferromagnetic"}, "notes_on_the_results": {"notes": ["It isn't an altermagnet, since a translation takes one spin's atoms to the other's, which makes the two spins' bands the same at every k-point. None of the orders that were searched is one.", "The remaining notes are on the crystal's structure and ground state.", "In its magnetic order, a distortion shifts atoms by up to 0.01 Å, which is averaged out in the structure that is given."]}}